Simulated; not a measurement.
{"formula": "Mn2TiSe4", "space_group": "Cm", "property": "orbital make-up of the electronic states", "method": {"name": "r²SCAN, with Löwdin's projections of the states", "program": "our DFT code", "known_error": "In our tests on 61 crystals, our DFT code and VASP agreed within 0.05 eV on a centre and 1 point on a share nine times in ten, but another choice of orbitals often changes a share by 10 to 60% of itself, and typically moves a centre by 0.1 eV, or by 0.3 for an early metal's d and 0.7 for a metal's p."}, "notes": ["Our DFT code projects the states on free atoms' orbitals, made orthogonal by Löwdin's method, and our own script averages over energy, so counts and shares are approximate.", "A shell's centre is the mean energy of the middle 80% of its filled states, over all its element's atoms, and its marks are the means around their 10% and 90% points. Its count includes its share of the bonds, so a formally empty shell has one too.", "Energies are from the Fermi level, and states are counted down to −12 eV, or −17 for Ti 3d and Se 4p. A shell may have gaps between its marks, so its centre is a mean and needn't be a level. Weight in a distant band can pull a mark far out, and the centre too.", "Densities of states are of both spins, and are converged to about 5%, except beside narrow peaks and in dips. Those at the Fermi level are averaged over about 0.1 eV, so beside a steep edge they take in its tail.", "The rest of the states lies in shells that aren't named, such as most elements' outer s, or in no orbital, as between the atoms. Most metals' empty p shells aren't projected on, so their neighbours' counts and shares take in part of that weight.", "These states are calculated without spin–orbit coupling, which would split Se 4p.", "The remaining notes are on the crystal's structure and ground state.", "r²SCAN can give a metal moments that are too large, or that the real one lacks, and can choose the wrong order."], "caution": "The crystal's structure or ground state is in some doubt; see the notes after the results.", "structure": {"cell": {"a": 13.765, "b": 3.683, "c": 6.559, "beta": 117.4}, "sites": [["Mn", "2a", 0, 0, 0], ["Mn", "2a", 0.2522, 0, 0.2799], ["Ti", "2a", 0.5146, 0, 0.5604], ["Se", "2a", 0.1387, 0, 0.8118], ["Se", "2a", 0.3826, 0, 0.7194], ["Se", "2a", 0.6239, 0, 0.3075], ["Se", "2a", 0.893, 0, 0.2558]], "relaxed_in": "r²SCAN", "starting_structure": "a calculated one, made by putting other elements into a structure from the Materials Project or the Crystallography Open Database and relaxing it with the learned potential PET-OMat"}, "values": {"filled_shells": {"Mn 3d": {"electrons_per_atom": 5.3, "centre_eV": -3.13, "lower_mark_eV": -4.5, "upper_mark_eV": -1.1}, "Ti 3d": {"electrons_per_atom": 2.6, "centre_eV": -2.94, "lower_mark_eV": null, "upper_mark_eV": -0.7}, "Se 4p": {"electrons_per_atom": 4.8, "centre_eV": -3.23, "lower_mark_eV": -5.2, "upper_mark_eV": -1.0}}, "states_at_the_fermi_level_per_eV_per_atom": 0.1, "mean_states_per_eV_per_atom_in_ranges_from_the_fermi_level": {"−1.5 to 0 eV": 0.47, "−0.3 to 0 eV": 0.4, "0 to 0.3 eV": 0.11, "0 to 1.5 eV": 0.57}, "shares_at_the_fermi_level_percent": {"Se 4p": 39, "Ti 3d": 38, "Mn 3d": 19, "the rest": 4}, "states_at_the_fermi_level_per_eV_per_atom_of_its_element": {"Mn 3d": 0.068, "Ti 3d": 0.27, "Se 4p": 0.069}}, "ground_state": {"method": "r²SCAN", "program": "our DFT code", "energy_above_hull_meV_per_atom": 47, "magnetic_order": "ferrimagnetic"}, "notes_on_the_results": {"notes": ["Part of Ti 3d lies far down, among the s bands, which pull its lower mark down to −7.0 eV, so that isn't given as a value.", "Within 1.5 eV of the Fermi level the density of states, per eV and atom and averaged over about 0.1 eV, is highest (1.33) at +1.10 eV. It stays above half of that from +0.53 to +1.23 eV. Within 1.5 eV of the Fermi level it is lowest (0.070) at +1.40 eV.", "The remaining notes are on the crystal's structure and ground state.", "Its opposed Mn moments are equal, as in an antiferromagnet, and it counts as ferrimagnetic only because no symmetry relates their sites.", "The ground state's bands, in r²SCAN, touch or overlap only slightly, and that functional can close a real gap."]}, "run_times": {"this_property": ["Our DFT code, r²SCAN single point with density of states (7 atoms, 600 k-points, 3,971-point k-mesh for the density of states, spin-polarised): 3.8 min on 16 vCPUs (AMD EPYC)."]}}